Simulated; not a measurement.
{"formula": "Cr2CAs", "space_group": "R-3m", "property": "magnetic moments under pressure", "method": {"name": "r²SCAN, from cells of slightly less and more volume with the shape and atoms relaxed, at 0 K", "program": "dft", "known_error": "In our tests of r²SCAN on three strongly magnetic metals, the net moment's fall with pressure was within 12% of the measured one in two of them, but three times too small in YFe₂, and in 29 crystals whose d ln m/d ln V was 1 or more, another meta-GGA found no magnetic order in half, and typically differed by a factor of two in the rest."}, "notes": ["r²SCAN can give V, Cr or Mn moments that are too large, or that the real metal lacks, and may then make it far too soft. In one test, on ten metals in which a third or more of the atoms were of those elements and had at least 1 μB, three bulk moduli were 24 to 43% below the measured ones, and the rest within 18%.", "The remaining notes are on the crystal's structure and ground state.", "r²SCAN puts the magnetic metals Cr, Fe and Co too low in energy beside many of their compounds, so one that has been made can seem unstable, most of all where that element is among its competing phases.", "r²SCAN can give a metal moments that are too large, or that the real one lacks, and can choose the wrong order."], "caution": "The crystal's structure or ground state is in some doubt; see the notes after the results.", "values": {"log_moment_slope_with_log_volume": 1.0, "hydrostatic_bulk_modulus_GPa": 166}, "structure": {"cell": {"a": 3.115, "c": 17.227}, "sites": [["Cr", "6c", 0, 0, 0.275], ["C", "3a", 0, 0, 0], ["As", "3b", 0, 0, 0.5]], "relaxed_in": "r²SCAN", "starting_structure": "a calculated one from the Alexandria database"}, "ground_state": {"method": "r²SCAN", "program": "dft", "energy_above_hull_meV_per_atom": 112, "magnetic_order": "antiferromagnetic"}, "notes_on_the_results": {"notes": ["With 2% less and more volume (steps of 0.02 in ln V), and the shape and atoms relaxed, in the same magnetic order, the pressure changes by +3.47 and −3.17 GPa, which is a bulk modulus of 166 GPa. Each 1% of volume changes a by 0.31% and c by 0.37%.", "The integral of the spin density's size, which is 1.31 μB per atom, changes by −2.01% when squeezed and by +1.99% when stretched, so d ln m/d ln V is 1.00.", "The remaining notes are on the crystal's structure and ground state.", "Another structure of this formula, one built by analogy with a form of V₂CAs, in space group P6_3/mmc, lies 41 meV per atom below the crystal."]}, "run_times": {"this_property": ["r²SCAN relaxation in a fixed cell, 5 runs (8 atoms, 1,024 k-points, spin-polarised): from 8 s to 15 s (both of those: 3 steps) on 16 vCPUs, summing to 55 s."]}}